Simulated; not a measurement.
{"formula": "Nb2Ir2InSb", "space_group": "I-42d", "property": "Seebeck coefficient against doping and temperature", "of": {"carriers": "electrons"}, "method": {"name": "Boltzmann equation at a constant relaxation time, on r²SCAN's bands with spin–orbit coupling", "program": "The DFT code and BoltzTraP2 26.3.1", "known_error": "In our tests on 18 doped crystals with gaps under 1 eV in r²SCAN, it missed 76 measured coefficients by 24 μV/K in the median, and nine in ten by under 100."}, "notes": ["BoltzTraP2 interpolated the bands from 112 k-points that symmetry leaves distinct, and misses further points near the edges by about 2 meV.", "In an intermetallic compound of a transition metal, HSE06 can make the gap far too wide.", "The undoped values hang on the gap, and the coefficient above all on the assumption that electrons and holes have the same relaxation time. At 300 K they hold only for a perfect crystal, since a real one's defects can outnumber so few carriers. At 300 K the coefficient can be tens of μV/K off, since the sums count no state over 18 kT from the Fermi level.", "Each mass is that of one parabolic band with as many electrons and the same conductivity or Seebeck coefficient. Those are of the electrons alone, and count the undoped crystal's own among them.", "The values without an axis are for grains of all orientations side by side.", "While one sign of carrier conducts, the coefficient depends on how the relaxation time changes with energy, and not on its length. The second set of values has scattering in proportion to the density of states, which in doped crystals missed measurements by more, nearly always falling short, and sometimes had the wrong sign.", "The highest power factor is sought among the dopings of 10¹⁷ to 10²¹ per cm³ that give the coefficient the carriers' own sign, and leave the Fermi level within 0.5 eV of the gap.", "Doping only moves the Fermi level in the static crystal's bands, which is crude at 10²¹ per cm³. Phonon drag and polarons are left out, and whether the crystal can be so doped or so heated isn't calculated.", "The remaining notes are on the crystal's structure and ground state.", "In an intermetallic compound, boride, carbide or silicide of a transition metal, the gap in r²SCAN can be too wide as well as too narrow."], "caution": "Some of these results are doubtful; see the notes after them.", "structure": {"cell": {"a": 6.198, "c": 12.418}, "sites": [["Nb", "8c", 0, 0, 0.2465], ["Ir", "8d", 0.2589, 0.25, 0.125], ["In", "4a", 0, 0, 0], ["Sb", "4b", 0, 0, 0.5]], "relaxed_in": "r²SCAN", "starting_structure": "a calculated one from the Open Quantum Materials Database"}, "values": {"net_doping_per_cm3": [1e+18, 1e+19, 1e+20, 1e+21], "seebeck_coefficient_microvolt_per_K": {"300 K": [-433, -248, -99, -23], "600 K": [-512, -349, -170, -50], "900 K": [-176, -360, -222, -79]}, "seebeck_coefficient_with_scattering_by_density_of_states_microvolt_per_K": {"300 K": [-326, -153, -52, 7], "600 K": [-428, -261, -101, 10], "900 K": [-182, -288, -144, -2]}, "seebeck_coefficient_by_axis_microvolt_per_K": {"a": {"300 K": [-423, -239, -97, -28], "600 K": [-501, -345, -169, -56], "900 K": [-135, -352, -223, -84]}, "c": {"300 K": [-467, -275, -106, -9], "600 K": [-540, -360, -172, -33], "900 K": [-302, -381, -218, -67]}}, "conductivity_over_relaxation_time_1e18_per_ohm_m_s": {"300 K": [0.081, 0.79, 7.0, 39], "600 K": [0.073, 0.68, 6.3, 37], "900 K": [0.28, 0.64, 5.3, 33]}, "conductivity_over_relaxation_time_by_axis_1e18_per_ohm_m_s": {"a": {"300 K": [0.093, 0.89, 7.5, 44], "600 K": [0.08, 0.74, 6.7, 41], "900 K": [0.32, 0.69, 5.7, 36]}, "c": {"300 K": [0.055, 0.58, 6.2, 30], "600 K": [0.059, 0.57, 5.5, 28], "900 K": [0.2, 0.53, 4.6, 25]}}, "undoped_seebeck_coefficient_microvolt_per_K": {"300 K": -126, "600 K": -86, "900 K": -106}, "undoped_seebeck_coefficient_with_scattering_by_density_of_states_microvolt_per_K": {"300 K": -340, "600 K": -129, "900 K": -132}, "undoped_seebeck_coefficient_by_axis_microvolt_per_K": {"a": {"300 K": -51, "600 K": -23, "900 K": -62}, "c": {"300 K": -466, "600 K": -320, "900 K": -254}}, "undoped_conductivity_over_relaxation_time_1e18_per_ohm_m_s": {"300 K": 2.7e-05, "600 K": 0.021, "900 K": 0.26}, "undoped_conductivity_over_relaxation_time_by_axis_1e18_per_ohm_m_s": {"a": {"300 K": 3.4e-05, "600 K": 0.025, "900 K": 0.3}, "c": {"300 K": 1.5e-05, "600 K": 0.014, "900 K": 0.18}}, "undoped_carriers_of_each_sign_per_cm3": {"300 K": 190000000000000.0, "600 K": 1.8e+17, "900 K": 2.8e+18}, "fermi_level_above_the_conduction_band_bottom_eV": {"300 K": [-0.05, 0.01, 0.12, 0.37], "600 K": [-0.18, -0.06, 0.09, 0.35], "900 K": [-0.25, -0.16, 0.03, 0.31]}, "conductivity_mass_in_electron_masses": {"300 K": [0.35, 0.36, 0.4, 0.72], "600 K": [0.41, 0.41, 0.45, 0.76], "900 K": [0.49, 0.5, 0.53, 0.86]}, "seebeck_mass_in_electron_masses": {"300 K": [0.62, 0.67, 0.77, 0.76], "600 K": [0.75, 0.75, 0.79, 0.85], "900 K": [0.81, 0.81, 0.83, 0.92]}, "highest_power_factor_over_relaxation_time_1e10_W_per_m_K2_s": {"300 K": 7.2, "600 K": 19, "900 K": 29}, "doping_at_that_power_factor_per_cm3": {"300 K": 6e+19, "600 K": 1e+20, "900 K": 2e+20}, "seebeck_coefficient_at_that_power_factor_microvolt_per_K": {"300 K": -124, "600 K": -144, "900 K": -158}, "gap_of_these_bands_eV": 0.56}, "ground_state": {"method": "r²SCAN", "program": "dft", "energy_above_hull_meV_per_atom": 0, "magnetic_order": "none"}, "notes_on_the_results": {"notes": ["The undoped crystal's own electrons and holes change the coefficient by 10 μV/K or more up to 10¹⁸ per cm³ at 600 K and up to 10¹⁹ at 900 K, and the second set's often at heavier doping and lower temperature too. Those values hang on the gap, and on giving electrons and holes the same relaxation time. HSE06 gives these bands a gap of 1.00 eV.", "The bands have a gap of 0.56 eV, against a gap of 0.54 eV without spin–orbit coupling.", "Within 0.3 eV of their bottom, the conduction bands have minima at Γ (one valley) and at the zone-boundary point k = (0, 0, 1) (one valley, shared by 2 bands, 0.04 eV higher). Here k is in the reciprocal axes of the conventional cell. Valleys with a barrier of under 15 meV between them count as one."]}, "run_times": {"this_property": ["r²SCAN+SOC single point with band energies, 4 runs (12 atoms, 75 k-points): from 15 s (bands at 3 k-points) to 37 s (bands at 55 k-points) on 16 vCPUs (AMD EPYC), summing to 1.8 min.", "BoltzTraP2, band interpolation and Boltzmann transport (12 atoms, 30 bands, 112 irreducible k-points): 11 s on 4 vCPUs (AMD EPYC).", "BoltzTraP2, band interpolation and search for valleys (12 atoms, 30 bands, 112 irreducible k-points): 6 s on 4 vCPUs (AMD EPYC).", "Together these used 30 vCPU-minutes."]}}